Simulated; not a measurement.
{"formula": "Mn3B4", "space_group": "Immm", "property": "electric field gradients and quadrupole couplings", "method": {"name": "r²SCAN", "program": "dft", "known_error": "In our tests on 74 crystals, none a known magnet or with a U, 83 quadrupole couplings lay typically 10% from the measured ones, but small ones can be far off, and in four salts with nearly degenerate d orbitals Fe's Mössbauer splittings were mostly 1.6 to 3 times too large."}, "notes": ["The gradients are for atoms at rest. Vzz is the tensor's principal value of largest size. A coupling is the size of eQVzz/h, for the isotope's tabulated quadrupole moment Q (Stone, IAEA, INDC(NDS)-0833, 2021). A site's number counts its element's sites in the structure's order.", "The gradients are those of the magnetic state, whose order, uneven filling of the orbitals or slight distortion can give a site a gradient or an asymmetry that the structure's symmetry forbids. Where it makes a site's atoms differ, the largest is given. An NQR line leaves out the hyperfine field of that order, which would split it.", "The remaining notes are on the crystal's structure and ground state.", "r²SCAN can give a metal moments that are too large, or that the real one lacks, and can choose the wrong order."], "caution": "Some of these results are doubtful; see the notes after them.", "values": {"sites": {"Mn1": {"Vzz_1e21_V_per_m2": 3.24, "asymmetry": 0.6, "isotope": "55Mn", "quadrupole_coupling_size_MHz": 25.9, "highest_NQR_line_MHz": 7.31}, "Mn2": {"Vzz_1e21_V_per_m2": 1.06, "asymmetry": 0.7, "isotope": "55Mn", "quadrupole_coupling_size_MHz": 8.45, "highest_NQR_line_MHz": 2.35}, "B1": {"Vzz_1e21_V_per_m2": -0.54, "asymmetry": 0.5, "Vzz_axis": "along c (towards a neighbouring B)", "isotope": "11B", "quadrupole_coupling_size_MHz": 0.526, "highest_NQR_line_MHz": 0.274}, "B2": {"Vzz_1e21_V_per_m2": -0.4, "asymmetry": 0.16, "Vzz_axis": "along a", "isotope": "11B", "quadrupole_coupling_size_MHz": 0.395, "highest_NQR_line_MHz": 0.198}}}, "structure": {"cell": {"a": 2.943, "b": 3.004, "c": 12.876}, "sites": [["Mn", "2a", 0, 0, 0], ["Mn", "4j", 0.5, 0, 0.1874], ["B", "4i", 0, 0, 0.4334], ["B", "4j", 0.5, 0, 0.3585]], "relaxed_in": "r²SCAN", "starting_structure": "a calculated one from the Materials Project"}, "ground_state": {"method": "r²SCAN", "program": "dft", "energy_above_hull_meV_per_atom": 20, "magnetic_order": "ferromagnetic"}, "notes_on_the_results": {"notes": ["By Löwdin's projections, B1's p orbital along the axis of Vzz holds 0.93 electrons, and the two across it 0.91 each on average; B2's p orbital along the axis of Vzz holds 0.90 electrons, and the two across it 0.94 each on average. These counts move charge from anions to cations, so they compare only between sites with like neighbours, and to about 0.03 electron. In our tests an imbalance of under 0.2 electron followed the gradient poorly.", "At Mn1 and Mn2, a coarser mesh of k-points may change the gradient by up to a quarter, or by 0.04 × 10²¹ V/m² where it is small."]}, "run_times": {"this_property": ["r²SCAN single point with electric field gradients, 2 runs (7 atoms, spin-polarised): 22 s (3,456 k-points) and 39 s (8,000 k-points) on 16 vCPUs (AMD EPYC).", "r²SCAN single point (7 atoms, 1,600 k-points, spin-polarised): 10 s on 16 vCPUs (AMD EPYC).", "Together these used 19 vCPU-minutes."]}}